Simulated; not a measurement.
{"formula": "BP", "space_group": "F-43m", "property": "an insulator's band gap by Slater's half-occupation idea, a semilocal stand-in for GW", "method": {"name": "the DFT-1/2 method, starting from the crystal as relaxed in r²SCAN", "program": "VASP 6.6.1; Quantum ESPRESSO 7.5 for the free atoms' tabulated potentials", "run_in": "PBEsol-1/2", "in_general": "Ferreira, Marques and Teles's method (2008) adds to PBEsol the change in an atom's potential on losing half an electron, cut off to give the widest gap. It is self-consistent, without spin–orbit coupling. Against Tran and Blaha's measured gaps (2017), ours average 0.3 eV too wide for 32 semiconductors (at worst 1.0), and too narrow for five wide-gap oxides (0.5), seven wide-gap halides (1.0), and copper(I) oxide and halides (0.9). Quantum ESPRESSO's atomic code gives that change in the potential, and VASP the levels. Our own scripts trim the change, add it to the PAW data, choose the shells and radii, and find the band edges.", "caveats": ["Its base functional and its rule for d shells were kept here partly because the alternatives overshot measured gaps further, and this crystal may have been among those compared."]}, "structure": {"cell": {"a": 4.537}, "sites": [["B", "4a", 0, 0, 0], ["P", "4c", 0.25, 0.25, 0.25]], "relaxed_in": "r²SCAN", "starting_structure": "a measured one from the Crystallography Open Database"}, "values": {"band_gap_in_PBEsol-1/2_in_eV": 1.96, "excess_of_the_least_direct_gap_over_the_band_gap_in_PBEsol-1/2_in_eV": 1.87}, "notes_on_the_results": {"notes": ["Band gap in PBEsol-1/2, by VASP, on the structure that r²SCAN gave: 1.96 eV, indirect, from Γ to a point near k = (0.82, 0, 0). The least direct gap is 3.82 eV, at Γ. Here k is in the reciprocal axes of the conventional cell.", "In plain PBEsol, the valence top's projection on the atoms' orbitals is 46% B p, 43% P p and 11% P d. A quarter of an electron was taken from each of B 2p and P 3p, since their atoms are bonded to corrected atoms and share the hole with them.", "The radii were scanned on a coarser k-mesh, where plain PBEsol gives a gap of 1.12 eV. With B 2p's potential cut off at 1.43, 1.68 and 1.96 Å, the gap is 1.87, 1.95 and 1.87 eV, against 1.50 without it, so 1.68 Å was taken. With P 3p's potential cut off at 1.37, 1.61 and 1.88 Å, the gap is 1.90, 1.95 and 1.89 eV, against 1.62 without it, so 1.60 Å was taken, at the peak of a curve through those.", "With the correction, the projection is 44% B p, 44% P p and 11% P d at the valence top, and 33% P d, 23% B s, 16% P p, 15% P s and 14% B p at the conduction bottom.", "Band gap in r²SCAN itself, by our DFT code in the ground state: 1.41 eV, indirect, from Γ to a point near k = (0.83, 0, 0)."]}, "run_times": {"this_calculation": ["VASP, PBEsol-1/2 ground state and band-edge search, with the coarser runs that choose the correction (2 atoms, 7×7×7 k-mesh): 46 s on 16 vCPUs (Intel Xeon)."]}}